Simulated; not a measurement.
{"formula": "Cu2AuF8", "space_group": "C2/m", "property": "magnetic ground state among collinear orders", "method": {"name": "r²SCAN+U+rVV10 (U = 3 eV on Cu)", "program": "dft", "known_error": "It can choose the wrong order, or give one to a crystal that really has none, and on three antiferromagnets of divalent Cu in our tests, r²SCAN with a U made the strongest coupling 1.3 to 1.9 times the measured one. Its competing phases and elements may have used any of our builds. Put on one zero, their energies agreed within 0.13 meV per atom in nine of ten, but about one magnetic run in fifty ended in another state."}, "notes": ["The moments are spins alone, and a site's is that within a sphere whose radius is about 0.4 of its atom's shortest bond.", "The values with spin–orbit coupling rest on a further run, with no atom moved and the spins started along c. All the others leave it out.", "The polarisation is averaged over about 0.1 eV."], "caution": "Some of these results are doubtful; see the notes after them.", "values": {"magnetic_order": "ferromagnetic", "kind_of_order_is_decided_in_this_method": false, "net_moment_μB_per_formula_unit": 1.0, "magnetisation_T": 0.082, "site_moments_μB": {"Cu": 0.56, "Au": -0.06}, "spin_polarisation_at_fermi_level_percent": 100, "whole_band_gap_of_the_insulating_spin_eV": 2.63, "with_spin_orbit": {"sizes_of_spin_moments_μB": {"Cu": 0.57}, "net_spin_moment_μB_per_formula_unit": 1.05}, "without_it_on_the_same_k_points": {"sizes_of_spin_moments_μB": {"Cu": 0.56}, "net_spin_moment_μB_per_formula_unit": 1.0}, "list_of_orders": [{"order": "parallel spins", "energy_meV_per_magnetic_atom": 0}, {"order": "spins opposed in none of the Cu–Cu pairs at 2.89 Å, all at 3.32 Å, none at 4.95 Å and all at 5.88 Å", "energy_meV_per_magnetic_atom": 0.0}, {"order": "spins opposed in none of the Cu–Cu pairs at 2.89 Å, half at 3.32 Å, all at 4.95 Å and half at 5.88 Å", "energy_meV_per_magnetic_atom": 0.1}, {"order": "spins opposed in none of the Cu–Cu pairs at 2.89 Å, half at 3.32 Å, none at 4.95 Å and half at 5.88 Å", "energy_meV_per_magnetic_atom": 3.6}, {"order": "spins opposed in all of the Cu–Cu pairs at 2.89 Å, all at 3.32 Å, none at 4.95 Å and none at 5.88 Å", "energy_meV_per_magnetic_atom": 32}]}, "structure": {"cell": {"a": 8.894, "b": 4.951, "c": 8.787, "beta": 132.8}, "sites": [["Cu", "4i", 0.0826, 0, 0.4045], ["Au", "2a", 0, 0, 0], ["F", "4i", 0.167, 0, 0.6753], ["F", "4i", 0.3302, 0, 0.49], ["F", "8j", -0.0255, 0.2462, 0.1497]], "relaxed_in": "r²SCAN+U+rVV10 (U = 3 eV on Cu)", "starting_structure": "a calculated one from the Alexandria database"}, "ground_state": {"method": "r²SCAN+U+rVV10", "program": "dft", "energy_above_hull_meV_per_atom": 159}, "notes_on_the_results": {"notes": ["By their coarse meshes of k-points, the list's energies can be several meV off.", "The crystal's relaxation moved far from the starting structure.", "The magnetic order is undecided, since the lowest states are too close to rank with confidence. One of them has opposed spins and no net moment, and the values are for another.", "This is the lowest state found from 20 collinear starts. The list's distances and energies, per Cu, are from rougher runs with fewer k-points, on the structure relaxed from parallel spins. With the full k-points, and relaxed only where that promised a gain, the best other state lies within 0.1 meV per Cu of it. The list leaves out further states, from +7.5 up.", "The electrons with a U may settle in several states, and this is the lowest that a search found in this cell.", "It is a half-metal, with its gap in the minority spin.", "The crystal comes out as a metal with its U, which suits insulators: a U favours moments, and an order of charges or orbitals that would open a gap can be missed."]}}